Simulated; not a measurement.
{"series": "Selective deposition: each precursor, with no inhibitor, on two surfaces. The first is bare Ru(0001), and the second is amorphous SiO₂ with 4.1 F per nm²", "what_changes": "the precursor", "about": "These values are gathered from the members' own records, and the series may have further members that aren't given here. A pair of members is compared in the methods that have both. The methods disagree on it if two put it in opposite orders, each by more than any stated margin, and it's otherwise too close to tell if one is within that margin. Signs are counted likewise. A percentage is null where the mean size is within the margin. Agreement between methods doesn't show that they're right.", "quantities": [{"quantity": "log₁₀ of the precursor's uptake on the first surface over that on the second, at 250 °C", "methods_and_checks": ["Plane-wave PAW DFT, on periodic slabs. Learned potentials quenched any glass and proposed the poses and paths, and r²SCAN+rVV10 refined the lowest, so it gives the structures, bond lengths and charges. The other functionals' energies are single points on those structures, with hybrids only where the slab has a gap. A lower pose or path may exist, and only a few sorts of first reaction were searched. Rates are by transition-state theory, with the precursor at 10 Pa, and some vibrations only estimated. They can't exceed the collisions, so methods that reach that limit agree whatever their barriers. The precursor's uptake is how often an empty site gains it for at least a second. Where the bound molecule stays that long, every collision is assumed to count, less any that a calculated saddle before that state turns back. Otherwise it's the collisions times the chance of its likeliest reaction that leaves its central atom there. It has a range where a product can fall back or carry that atom off, or where the whole molecule, if it ignored its neighbours, would fill most sites but leaves within a second, as the further step that uses that state up takes a second or no time. Where r²SCAN+rVV10 has a by-product leave within that second, its calculated exit is the further step, and gives no range. A method that gives a member such a range has no value for it, so the tallies leave it out, and can overstate the agreement. An H that splits off on a metal is assumed not to return. rev-vdW-DF2 and optB88-vdW are close kin, so their agreement shows little. A star marks what is bound to the surface, and ·H a molecule or ligand that has taken up a hydrogen. This method's transition states missed our check against measurements: r²SCAN+rVV10 put 18 of 19, mostly of small molecules on silicon and metals, lower against the gas than experiments do, and was off by 0.38 eV on average (76% of their mean size, or 3.7 decades in a rate at 250 °C), and rev-vdW-DF2 by 0.30 eV (59%). A second check judged r²SCAN+rVV10's mean errors by pass marks that we fixed beforehand. Its measurements are mostly of small molecules, and its desorptions mostly of weakly bound ones, near 200 K. The 55 free-energy barriers to desorption from metals were 22% off, mostly too high, which passes, but is no better than guessing one value for all (rev-vdW-DF2 was 30% off, mostly too low, and misses). Without Au and Ag r²SCAN+rVV10's error is 32%, which would miss. The 31 on bare oxides and graphite were 18% off, which passes (rev-vdW-DF2 was 29% off, and misses). The 20 prefactors of desorption were 1.5 decades off, mostly too high, which only just passes, but is no better than guessing one value for all. The 16 free-energy barriers to a first reaction on metals were 26% off, mostly too low, which misses (rev-vdW-DF2 was 26% off, mostly too low, and misses). The 14 free-energy barriers to a layer's decomposition on metals were 51% off, mostly too high, which misses, and is no better than guessing one value for all (rev-vdW-DF2 was 50% off, and misses). The worst was four times too high, in a perfect layer that left its fragments no free site, and 3 more layers gave no value. The 10 chances that a precursor reacts at a collision were 4.2 decades off, too high in 8, which misses, and is no better than guessing one value for all (rev-vdW-DF2 was 4.0 decades off, too high in 8, and misses). About half of those references are our estimates from the dose that saturates a face, whereas the calculation is for its best site. The 12 chances that H₂ or CH₄ reacts at a collision with a metal were 1.6 decades off, too high in 12, which passes (rev-vdW-DF2 was 1.0 decades off, too high in 10, and passes). The 43 full layers' densities were 27% off, which misses. On metals the outcome was right for 42 of 43 molecules that react on heating, and 18 of 27 that leave whole, which misses. Another 5 of its slowest cases hadn't ended. No rate was checked for a precursor of Mo, Ru or Hf, on a native oxide, or for any precursor on a layer. Such calculations failed our test of whether they predict a measured selectivity. A kinetic rule, which we fixed beforehand, turned their energies into a call of growth on one surface, on the other, or with no selectivity. It was right for 22 of 50 published cases (44%), where always saying “no selectivity” is right for 25. Of the 25 selective cases it got 6 and had 3 backwards, and it called 9 of the other 25 selective. Where all the functionals agreed it was right for 19 of 38. On 24 further cases it got 11, as does that same guess. This tests the slabs, the energies and that rule together, and says nothing of any one energy's accuracy. The simpler comparisons of rates that are given here weren't tested themselves, and neither they nor the methods' agreement should be read as a forecast of whether or where a film grows. Each surface is one small, ideal patch, which is taken to stay as it is. A rate is that of the most reactive site that was found, however scarce, so a face with few such sites can seem as reactive as one with many. Steps, grain boundaries, dirt, later reactions, the precursor's decomposition in the gas and the growth of nuclei are left out, so a ratio of first steps' rates isn't a film's selectivity."], "members": [{"member": "Ru(PhEt)(Et-chd) [(1-ethyl-1,4-cyclohexadiene)(ethylbenzene)ruthenium]", "note": "By r²SCAN+rVV10, on Ru(0001) the precursor binds by 3.4 eV and stays, and is assumed to be taken up at every collision, which is an upper limit, as any barrier on its way in is left out. On Ru(0001) its bound state already has a bond far longer than in the gas, and so is partly reacted. On fluorinated SiO₂ the precursor is taken up by reacting (Ru(PhEt)(Et-chd) → Ru(PhEt)* + Et-chd), at under 10^-10 s⁻¹. On fluorinated SiO₂ part of that reaction's way has no calculated top, so the rate may be too high. On fluorinated SiO₂ that reaction may have an easier way than the one that is given, so the rate may be too low. Its calculated uptake is at least tenfold faster on Ru(0001) by all 3 methods. Its binding on Ru(0001) has these doubts. The bound molecule comes within 2.3 Å of its periodic image, so its energy includes that contact. The bound molecule has a bond far longer than in the gas (Ru–C, by 91%), so it's only loosely called whole. Its binding, and the barriers that count from it, are those of a molecule that has already opened or partly come apart. Its binding on fluorinated SiO₂ has these doubts. The bound molecule comes within 2.9 Å of its periodic image, so its energy includes that contact. Its reaction on fluorinated SiO₂ has these doubts. Its saddle is DFT's version of a proposed path's top, and wasn't joined to the reactants and the product, so a higher one may lie on the way. ", "r²SCAN+rVV10": 26.5, "rev-vdW-DF2": 27.2, "optB88-vdW": 24.1}, {"member": "Ru(tmm)(CO)₃ [tricarbonyl(trimethylenemethane)ruthenium]", "note": "By r²SCAN+rVV10, on Ru(0001) the precursor binds by 4.2 eV and stays, and is assumed to be taken up at every collision, which is an upper limit, as any barrier on its way in is left out. On Ru(0001) its bound state already has a bond far longer than in the gas, and so is partly reacted. On fluorinated SiO₂ the precursor is taken up by reacting (Ru(tmm)(CO)₃ → Ru(tmm)(CO)₂* + CO), at under 10^-10 s⁻¹. On fluorinated SiO₂ that reaction may have an easier way than the one that is given, so the rate may be too low. Its calculated uptake is at least tenfold faster on Ru(0001) by all 3 methods. Its binding on Ru(0001) has these doubts. The bound molecule has a bond far longer than in the gas (Ru–C, by 61%), so it's only loosely called whole. Its binding, and the barriers that count from it, are those of a molecule that has already opened or partly come apart. Its reaction on fluorinated SiO₂ has these doubts. Another proposed path, which might be lower, came to nothing in DFT.", "r²SCAN+rVV10": 18.0, "rev-vdW-DF2": 18.8, "optB88-vdW": 16.2}, {"member": "RuO₄ [ruthenium tetroxide]", "note": "By r²SCAN+rVV10, on Ru(0001) the precursor binds by 4.8 eV and stays, and is assumed to be taken up at every collision, which is an upper limit, as any barrier on its way in is left out. On fluorinated SiO₂ the precursor is taken up by reacting (RuO₄ → RuO₄*, with its Ru=O added across a bond of the face's Si, which opens), at under 10^-10 s⁻¹, or at about 10^-6 s⁻¹ if that product, which can fall back, is used up at once. On fluorinated SiO₂ part of that reaction's way has no calculated top, so the rate may be too high. Its calculated uptake is at least tenfold faster on Ru(0001) by all 3 methods. Its binding on Ru(0001) has these doubts. The search for poses also met a reacted state (RuO₄ → RuO₂* + O* + O*) at about -6.7 eV in r²SCAN+rVV10, below the bound molecule and every product on the surface that is given. No path to it is given, so the molecule may be held more firmly than these values and rates suggest. One of its paths starts from a minimum at about -5.3 eV in r²SCAN+rVV10, which lies below the bound molecule but wasn't counted as whole. A molecule that settles there is held more firmly, and may face higher barriers, than is given. Its reaction on fluorinated SiO₂ has these doubts. A stretch of its way has no located saddle, and a higher one may lie there. Its product is only a shoulder just past the saddle, and no settled form of it was found. Its top has no imaginary vibration among the atoms that were moved, so it's very flat, or needs more of the face to move. "}]}, {"quantity": "the precursor's binding energy on the first clean surface less that on the second, in eV, which is negative where the first binds it more strongly", "methods_and_checks": ["Plane-wave PAW DFT, on periodic slabs. Learned potentials quenched any glass and proposed the poses and paths, and r²SCAN+rVV10 refined the lowest, so it gives the structures, bond lengths and charges. The other functionals' energies are single points on those structures, with hybrids only where the slab has a gap. A lower pose or path may exist, and only a few sorts of first reaction were searched. This method's transition states missed our check against measurements: r²SCAN+rVV10 put 18 of 19, mostly of small molecules on silicon and metals, lower against the gas than experiments do, and was off by 0.38 eV on average (76% of their mean size, or 3.7 decades in a rate at 250 °C), and rev-vdW-DF2 by 0.30 eV (59%). A second check judged r²SCAN+rVV10's mean errors by pass marks that we fixed beforehand. Its measurements are mostly of small molecules, and its desorptions mostly of weakly bound ones, near 200 K. The 55 free-energy barriers to desorption from metals were 22% off, mostly too high, which passes, but is no better than guessing one value for all (rev-vdW-DF2 was 30% off, mostly too low, and misses). Without Au and Ag r²SCAN+rVV10's error is 32%, which would miss. The 31 on bare oxides and graphite were 18% off, which passes (rev-vdW-DF2 was 29% off, and misses). The 20 prefactors of desorption were 1.5 decades off, mostly too high, which only just passes, but is no better than guessing one value for all. The 16 free-energy barriers to a first reaction on metals were 26% off, mostly too low, which misses (rev-vdW-DF2 was 26% off, mostly too low, and misses). The 14 free-energy barriers to a layer's decomposition on metals were 51% off, mostly too high, which misses, and is no better than guessing one value for all (rev-vdW-DF2 was 50% off, and misses). The worst was four times too high, in a perfect layer that left its fragments no free site, and 3 more layers gave no value. The 10 chances that a precursor reacts at a collision were 4.2 decades off, too high in 8, which misses, and is no better than guessing one value for all (rev-vdW-DF2 was 4.0 decades off, too high in 8, and misses). About half of those references are our estimates from the dose that saturates a face, whereas the calculation is for its best site. The 12 chances that H₂ or CH₄ reacts at a collision with a metal were 1.6 decades off, too high in 12, which passes (rev-vdW-DF2 was 1.0 decades off, too high in 10, and passes). The 43 full layers' densities were 27% off, which misses. On metals the outcome was right for 42 of 43 molecules that react on heating, and 18 of 27 that leave whole, which misses. Another 5 of its slowest cases hadn't ended. No rate was checked for a precursor of Mo, Ru or Hf, on a native oxide, or for any precursor on a layer. These are calculated steps on ideal slabs, and no forecast of whether or where a film grows, even where the methods agree. A rule that we built on such steps called 22 of 50 published cases of selective deposition rightly (44%), where always saying “no selectivity” gets 25."], "members": [{"member": "Ru(PhEt)(Et-chd) [(1-ethyl-1,4-cyclohexadiene)(ethylbenzene)ruthenium]", "note": "Its binding on Ru(0001) has these doubts. The bound molecule comes within 2.3 Å of its periodic image, so its energy includes that contact. The bound molecule has a bond far longer than in the gas (Ru–C, by 91%), so it's only loosely called whole. Its binding, and the barriers that count from it, are those of a molecule that has already opened or partly come apart. Its binding on fluorinated SiO₂ has these doubts. The bound molecule comes within 2.9 Å of its periodic image, so its energy includes that contact. ", "r²SCAN+rVV10": -2.57, "rev-vdW-DF2": -2.09, "optB88-vdW": -1.65}, {"member": "Ru(tmm)(CO)₃ [tricarbonyl(trimethylenemethane)ruthenium]", "note": "Its binding on Ru(0001) has these doubts. The bound molecule has a bond far longer than in the gas (Ru–C, by 61%), so it's only loosely called whole. Its binding, and the barriers that count from it, are those of a molecule that has already opened or partly come apart.", "r²SCAN+rVV10": -3.47, "rev-vdW-DF2": -2.96, "optB88-vdW": -2.29}, {"member": "RuO₄ [ruthenium tetroxide]", "note": "Its binding on Ru(0001) has these doubts. The search for poses also met a reacted state (RuO₄ → RuO₂* + O* + O*) at about -6.7 eV in r²SCAN+rVV10, below the bound molecule and every product on the surface that is given. No path to it is given, so the molecule may be held more firmly than these values and rates suggest. One of its paths starts from a minimum at about -5.3 eV in r²SCAN+rVV10, which lies below the bound molecule but wasn't counted as whole. A molecule that settles there is held more firmly, and may face higher barriers, than is given.", "r²SCAN+rVV10": -4.25, "rev-vdW-DF2": -3.69, "optB88-vdW": -3.55}]}]}